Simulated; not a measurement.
{"formula": "Rb2Pt(CN)4", "space_group": "Imma", "property": "relaxed structure and formation energy", "method": {"name": "r²SCAN", "program": "dft", "known_error": "On compounds other than oxides and halides in our tests, it missed measured formation enthalpies by 0.06 eV per atom and volumes by 1.6% on average. Its competing phases and elements may have used one too. Put on one zero, their energies agreed within 0.13 meV per atom in nine of ten, but about one magnetic run in fifty ended in another state."}, "notes": ["A learned potential took the relaxation's first steps, and DFT finished it. No distortion of lower symmetry was looked for, except any that an order of spins or orbitals brings, so the crystal may be unstable against one.", "The values with spin–orbit coupling rest on a further run, with no atom moved. All the others leave it out.", "The hull is built from a list of measured and predicted phases of these elements, in the same method. Most of those were relaxed by a learned potential and then loosely by DFT, which in a few left the potential's cell as it was.", "In our tests the cohesive energies of 22 transition metals missed by 0.4 eV per atom on average, and a compound carries its elements' errors in proportion.", "A label such as Rb1 counts that element's sites, in the structure's order.", "The formation energy is relative to bcc Rb, fcc Pt, graphite and N₂ molecules.", "Our list of phases has no other structure of this formula, so none was compared.", "The gap in r²SCAN is typically 20 to 30% too narrow, by our tests.", "With spin–orbit coupling a gap in r²SCAN is usually too narrow, so it needn't be nearer the real one than the gap without."], "values": {"formation_energy_eV_per_atom": -0.271, "energy_above_hull_meV_per_atom": 0, "cohesive_energy_eV_per_atom": 5.43, "band_gap_eV": 2.63, "gap_is_direct": true, "least_direct_gap_eV": 2.63, "density_g_per_cm3": 3.36, "volume_Å3_per_atom": 21.1, "magnetic_order": "none", "formation_energy_with_spin_orbit_eV_per_atom": -0.267, "band_gap_with_spin_orbit_eV": 2.44, "least_direct_gap_with_spin_orbit_eV": 2.44, "dimensions_of_bonding": 3, "is_polar": false, "nearest_neighbours_Å": {"C–N": 1.16, "Pt–C": 1.98, "Rb–N": 2.99}, "neighbours": {"Rb1": "8 N (4 at 3.26 and 4 at 3.38 Å) and 8 C (4 at 3.40 and 4 at 3.45 Å)", "Rb2": "8 N (2 at 2.99, 4 at 3.08 and 2 at 3.22 Å) [RbN₈ cube]", "Pt": "4 C at 1.98 Å [PtC₄ square]", "C1 and C2": "1 N at 1.16 Å, 1 Pt at 1.98 Å (N–C–Pt 177 to 180°) and 2 Rb at 3.40 to 3.45 Å", "N1 and N2": "1 C at 1.16 Å and 4 Rb at 2.99 to 3.38 Å"}, "shortest_distances_of_other_pairs_Å": {"Pt–Pt": 3.72, "Rb–Rb": 3.77}, "lowest_mixture_of_other_formulas": [{"formula": "RbC2N3", "space_group": "P2_1/c", "share_of_atoms": 0.545, "formation_energy_eV_per_atom": -0.251, "structure_is_from": "the Materials Project"}, {"formula": "Rb2CN2", "space_group": "C2/m", "share_of_atoms": 0.227, "formation_energy_eV_per_atom": -0.561, "structure_is_from": "the Materials Project"}, {"formula": "C", "share_of_atoms": 0.136}, {"formula": "Pt", "share_of_atoms": 0.091}], "energy_above_that_mixture_meV_per_atom": -7}, "measured": ["Measured at an unlisted temperature: a = 7.438 Å, b = 11.143 Å and c = 11.190 Å (Zeitschrift für Naturforschung B 60, 1269, 2005; COD 7221495). The relaxed volume is 0.1% larger. In the measured cell, the relaxed fractional coordinates put every atom within 0.04 Å of its measured place.", "Measured: volume 21.08 Å³/atom (diffraction)."], "structure": {"cell": {"a": 7.435, "b": 11.167, "c": 11.184}, "sites": [["Rb", "4a", 0, 0, 0], ["Rb", "4e", 0, 0.25, 0.7221], ["Pt", "4c", 0.25, 0.25, 0.25], ["C", "8g", 0.25, 0.0727, 0.25], ["C", "8i", 0.2373, 0.25, 0.0733], ["N", "8g", 0.25, 0.5315, 0.25], ["N", "8i", 0.2206, 0.25, 0.9699]], "relaxed_in": "r²SCAN", "before_relaxation": {"source": "a measured one from the Crystallography Open Database", "space_group": "Imma", "cell": {"a": 7.438, "b": 11.143, "c": 11.19}, "sites": [["Rb", "4a", 0, 0, 0], ["Rb", "4e", 0, 0.25, 0.7222], ["Pt", "4c", 0.25, 0.25, 0.25], ["C", "8g", 0.25, 0.0716, 0.25], ["C", "8i", 0.2333, 0.25, 0.0726], ["N", "8g", 0.25, 0.5324, 0.25], ["N", "8i", 0.223, 0.25, 0.9693]]}}, "notes_on_the_results": {"notes": ["The relaxed crystal is itself among the listed phases, one from the Materials Project, and the Materials Project or the COD lists a sample in its space group.", "No moments survive from a start with parallel spins.", "The band gap is direct, at the zone-boundary point k = (0, 0, 1). The valence bands are as high at Γ, to within 0.01 eV. Here k is in the reciprocal axes of the conventional cell."]}, "run_times": {"relaxation_and_ground_state": ["r²SCAN single point, 2 runs (22 atoms, 3×3×3 k-mesh): 11 s and 22 s (spin-polarised) on 4 vCPUs (AMD EPYC).", "r²SCAN single point (22 atoms, 96 k-points): 20 s on 16 vCPUs (Intel Xeon).", "r²SCAN relaxation (22 atoms, 3×3×3 k-mesh, 5 steps): 7 s on 16 vCPUs (AMD EPYC).", "r²SCAN single point with band energies (22 atoms, 3×3×3 k-mesh, bands at 44 k-points): 13 s on 16 vCPUs (AMD EPYC).", "r²SCAN single point with band energies (22 atoms, 3×3×3 k-mesh, bands at 8 k-points): 14 s on 4 vCPUs (AMD EPYC).", "r²SCAN+SOC single point with band energies, 2 runs (22 atoms, 3×3×3 k-mesh): 16 s (with a search for the band edges over many further k-points) and 17 s (bands at 11 k-points) on 16 vCPUs (AMD EPYC).", "Together these used 23 vCPU-minutes."]}}